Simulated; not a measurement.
{"formula": "HgInSeCl", "space_group": "P3m1", "property": "relaxed structure and formation energy", "method": {"name": "r²SCAN+rVV10", "program": "our DFT code", "known_error": "On layered crystals in our tests, it missed measured formation enthalpies by 0.08 eV per atom and volumes by 1.9% on average. Its competing phases and elements may have used any of our builds. Put on one zero, their energies agreed within 0.13 meV per atom in nine of ten, but about one magnetic run in fifty ended in another state."}, "notes": ["The values with spin–orbit coupling rest on a further run, with no atom moved. All the others leave it out. In our tests on six compounds, our DFT code and VASP differed by 0.01 eV per atom on average in the coupling's effect on the formation energy.", "The hull is built from a list of measured and predicted phases of these elements, in the same method. Most of those were relaxed by a learned potential and then loosely by DFT, which in a few left the potential's cell as it was.", "Our list of phases has no other structure of this formula, so none was compared.", "Without spin–orbit coupling, a narrow gap in r²SCAN+rVV10 of a compound of Sb, Te, Hg or Tl can be too wide as well as too narrow."], "structure": {"cell": {"a": 4.017, "c": 9.036}, "sites": [["Hg", "1a", 0, 0, 0], ["In", "1b", "1/3", "2/3", 0.4486], ["Se", "1c", "2/3", "1/3", 0.3152], ["Cl", "1b", "1/3", "2/3", 0.707]], "relaxed_in": "r²SCAN+rVV10", "before_relaxation": {"source": "a calculated one from the Alexandria database", "space_group": "Cm", "cell": {"a": 7.115, "b": 4.111, "c": 10.533, "beta": 102.09}, "sites": [["Hg", "2a", 0, 0, 0], ["In", "2a", 0.1978, 0, 0.5681], ["Se", "2a", 0.5676, 0, 0.6855], ["Cl", "2a", 0.1268, 0, 0.3409]]}}, "values": {"formation_energy_eV_per_atom": -0.645, "energy_above_hull_meV_per_atom": 139, "cohesive_energy_eV_per_atom": 2.5, "band_gap_eV": 1.11, "gap_is_direct": false, "least_direct_gap_eV": 2.05, "density_g_per_cm3": 5.65, "volume_Å3_per_atom": 31.56, "magnetic_order": "none", "formation_energy_with_spin_orbit_eV_per_atom": -0.623, "band_gap_with_spin_orbit_eV": 1.11, "least_direct_gap_with_spin_orbit_eV": 2.03, "dimensions_of_bonding": 2, "is_polar": true, "nearest_neighbours_Å": {"In–Cl": 2.33, "In–Se": 2.61, "Hg–Cl": 3.52}, "neighbours": {"Hg": "3 Cl at 3.52 Å [HgCl₃, with angles of 70°]", "In": "1 Cl at 2.33 Å and 3 Se at 2.61 Å [InClSe₃ tetrahedron, angles 100 to 117°]", "Se": "3 In at 2.61 Å", "Cl": "1 In at 2.33 Å and 3 Hg at 3.52 Å"}, "shortest_distances_of_other_pairs_Å": {"Hg–Se": 3.67}, "lowest_mixture_of_other_formulas": [{"formula": "InSeCl", "space_group": "P2_1/c", "share_of_atoms": 0.75, "formation_energy_eV_per_atom": -1.045, "structure_is_from": "Alexandria"}, {"formula": "Hg", "share_of_atoms": 0.25}], "energy_above_that_mixture_meV_per_atom": 139}, "notes_on_the_results": {"notes": ["DFT reaches this structure both by itself and after a learned potential has taken the relaxation's first steps. No distortion of lower symmetry was looked for, except any that an order of spins or orbitals brings, so the crystal may be unstable against one.", "The crystal's relaxation began in space group Cm with 4 atoms in the primitive cell, and ended within 0.03 Å of the higher symmetry of space group P3m1.", "Through its 3 Cl, Hg shares corners with 6 Hg (Hg–Cl–Hg 70°) and 3 In. Through its 3 Se and 1 Cl, In shares corners with 3 Hg and 6 In (In–Se–In 100°).", "The strongest bonds, judged by their lengths, form layers, and the shortest contact between those is Hg–Se at 3.67 Å.", "The formation energy is relative to solid Hg, fcc In, trigonal Se and Cl₂ molecules.", "No moments survive from a start with parallel spins.", "The band gap is indirect, from a point near k = (0.33, 0.33, 0.5) to A. The least direct gap lies at A. Here k is in the reciprocal axes of the conventional cell."]}, "run_times": {"relaxation_and_ground_state": ["The learned potential PET-MAD, first guess at the structure, which DFT may not use (4 atoms): 11 s on 4 vCPUs (Intel Xeon).", "Our DFT code, r²SCAN+rVV10 single point, 3 runs (4 atoms): from 7 s (50 k-points) to 26 s (72 k-points, spin-polarised) on 4 vCPUs (Intel Xeon), summing to 50 s.", "Our DFT code, r²SCAN+rVV10 relaxation, 3 runs (4 atoms): from 14 s (50 k-points, 7 steps) to 42 s (128 k-points, 8 steps) on 4 vCPUs (Intel Xeon), summing to 85 s.", "Our DFT code, r²SCAN+rVV10 relaxation (4 atoms, 288 k-points, 4 steps): 15 s on 16 vCPUs (Intel Xeon).", "Our DFT code, r²SCAN+rVV10 single point with band energies, 3 runs (4 atoms, 72 k-points): from 9 s (bands at 17 k-points) to 23 s (bands at 133 k-points) on 4 vCPUs (Intel Xeon), summing to 46 s.", "Our DFT code, r²SCAN+rVV10+SOC single point with band energies (4 atoms, 50 k-points, bands at 12 k-points): 26 s on 4 vCPUs (Intel Xeon).", "Together these used 19 vCPU-minutes."]}}